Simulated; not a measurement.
{"property": "binding energies and charge levels of a defect pair", "host": "litharge-type SnO", "formula": "SnO", "space_group": "P4/nmm", "defect": "In on a site of Sn next to In on a site of Sn", "symbol": "In_Sn–In_Sn", "method": "The defects' values and the gaps are calculated by DFT, and not measured. The main ones are the hybrid HSE06's, with r²SCAN's beside them where those were obtained. The program is the DFT code, a plane-wave PAW code, at 420 eV, with one mean-value k-point in each supercell. In every functional the cell is held at r²SCAN's lattice, and the host's sites and the distances between them are r²SCAN's. At each charge r²SCAN relaxed many starts in the small cell (sites, bonds made or broken, spins and random moves), and the best of those in the main cell. HSE06 then relaxed the best few at the charges that might be stable, with further starts where a carrier might settle on one atom. Charged cells have Kumagai and Oba's correction (Phys. Rev. B 89, 195205), by our own code, with the static permittivity. Band edges are the perfect crystal's in the same functional, a hybrid's from a coarse mesh plus r²SCAN's change to a fine one, and they aren't shifted to the measured gap. As a check of the size, r²SCAN's lowest structures were relaxed again in the large cell. There is no spin–orbit coupling, dispersion term or vibrational energy. Each run's spin is collinear and fixed. Open shells with no net spin were tried only on dangling bonds in a covalent crystal, or where some moments had turned over by themselves. Holes on separate anions were mostly tried only with parallel spins, so their net spin is undecided.", "known_error": "Against 60 measured levels of pairs, most of them in Si and none a deep one in an oxide, this method's HSE06 missed by 0.09 eV on average and by at most 0.42, so close levels or spins may be in the wrong order, and 14 of the 60 came out metastable or at or beyond a band's edge. Against 18 measured binding energies HSE06 missed by 0.21 eV on average and by at most 0.74, nearly always binding too strongly. Other functionals' values weren't checked against measurements. Levels in wide-gap oxides and nitrides are probably less sure, since they move with the share of exact exchange. The large cell moved about 95% of r²SCAN's levels and bindings by 0.09 eV or less, though it tends to move a layered host's further. Searching 61 defects again, with three times the random moves, found a lower state in HSE06 for 5 of them, by 0.2 to 0.5 eV, and at 7 of 183 stable charges.", "definitions": "The two parts are nearest neighbours of their kinds of site, and an interstitial lies beside its partner or on an atom beside it. A binding energy is the separate parts' energy less the pair's, so it's positive where they attract. At a fixed charge the parts share it in the cheapest way that their counted states allow, which may leave a hole (h⁺) or an electron (e⁻) to the crystal. At a given Fermi level each has its own stable charge, and electrons come and go at that level. A neutral defect is the lowest of its neutral state and its charged ones with their carriers given to the crystal, at the band's edge or self-trapped. Each charge has the lowest sites, shape and spin that were found for it, so a level may join states on unlike sites. Levels are thermodynamic. Stable charges, structures and unlabelled values are HSE06's. A level at or just beyond an edge is of a localised state, and may lie inside the real gap, above all where HSE06's is too narrow. Another functional's values are for the same charges, from its own valence band, and may lie outside its own gap. They're left out where no such state was obtained in it, or its lowest isn't counted. A state isn't counted if a carrier has over 30% of its weight spread on the far half of the atoms, so shallow, hydrogen-like levels are missing, and such a donor or acceptor shows as charged across the gap. Nor is one in which the host breaks down at an extreme charge, by joining its anions with more holes than the parts bring or by further atoms leaving their sites, though most that have a milder charge's shape do count, as do most pairs with v_O at +2. Such states weren't searched in full. A state's energy is its cell's less the perfect cell's, with its electrons exchanged at the valence band's top and no reservoir for its atoms. Its nearest atoms are in Å from its middle. An atom's moment is the spin in its share of the cell, which can be a neighbour's dangling bond's. A small v is a vacancy.", "notes_with_values_in_HSE06_unless_they_name_another_method": ["Some of these results are doubtful; see the notes after them."], "band_gap_eV": {"HSE06": 0.61, "r2SCAN": 0.37}, "binding_energies": {"at_fixed_charge": [{"reaction": "In_Sn(-1) + In_Sn(-1) + 2 h⁺ → In_Sn–In_Sn(0)", "binding_eV": {"HSE06": 0.63}}, {"reaction": "In_Sn(-1) + In_Sn(-1) + h⁺ → In_Sn–In_Sn(-1)", "binding_eV": {"HSE06": 0.3}}, {"reaction": "In_Sn(-1) + In_Sn(-1) → In_Sn–In_Sn(-2)", "binding_eV": {"HSE06": -0.17, "r2SCAN": -0.18, "r2SCAN_in_the_large_cell": -0.16}}], "by_fermi_level_in_HSE06": [{"fermi_level": "the valence band's top", "reaction": "In_Sn(-1) + In_Sn(-1) → In_Sn–In_Sn(0) + 2 e⁻", "binding_eV": {"HSE06": 0.63}}, {"fermi_level": "mid-gap", "reaction": "In_Sn(-1) + In_Sn(-1) → In_Sn–In_Sn(0) + 2 e⁻", "binding_eV": {"HSE06": 0.01}}, {"fermi_level": "the conduction band's bottom", "reaction": "In_Sn(-1) + In_Sn(-1) → In_Sn–In_Sn(-2)", "binding_eV": {"HSE06": -0.17}}], "between_neutral_defects_in_HSE06": {"binding_eV": {"HSE06": 0.63}, "with_their_carriers_in_the_crystal": ["In_Sn(-1)"]}}, "stable_charges_in_HSE06": [0, -1, -2], "charge_transition_levels": [{"transition": "(0/-1)", "above_valence_band_eV": {"HSE06": 0.33, "r2SCAN": 0.22, "r2SCAN_in_the_large_cell": 0.18}, "below_conduction_band_in_HSE06_eV": 0.28}, {"transition": "(-1/-2)", "above_valence_band_eV": {"HSE06": 0.47, "r2SCAN": 0.38, "r2SCAN_in_the_large_cell": 0.32}, "below_conduction_band_in_HSE06_eV": 0.15}], "parts_alone": {"In_Sn": {"stable_charges_in_HSE06": [-1], "charge_transition_levels": []}}, "states": [{"method": "HSE06", "charge": 0, "stable_for_fermi_levels_eV": [0.0, 0.33], "net_spin_μB": 0, "structure": "One In lies on a 4-fold site of Sn, with 4 O at 2.26 to 2.30 Å. One In lies on a 4-fold site of Sn, with 4 O at 2.26 to 2.30 Å. Those two atoms are 3.39 Å apart.", "energy_eV": {"HSE06": 853.608}, "of_which_Kumagai_Oba_correction_eV": 0, "nearest_atoms": ["In -0.84 -0.85 -1.20", "In 0.84 0.85 1.20", "O -0.92 1.00 -2.50", "O 0.92 -1.00 2.50", "O 1.02 -0.92 -2.50", "O -1.02 0.92 2.50", "O 2.84 0.92 2.35", "O -2.84 -0.92 -2.35", "O -0.90 -2.84 -2.36", "O 0.90 2.84 2.36"], "next_state_found": {"method": "HSE06", "higher_by_eV": {"HSE06": 0.22}, "net_spin_μB": 0, "structure": "One In lies on a 4-fold site of Sn, with 4 O at 2.27 to 2.34 Å. One In lies on a 4-fold site of Sn, with 4 O at 2.28 to 2.34 Å. Those two atoms are 3.78 Å apart."}}, {"method": "HSE06", "charge": -1, "stable_for_fermi_levels_eV": [0.33, 0.47], "net_spin_μB": 1, "structure": "One In lies on a 4-fold site of Sn, with 4 O at 2.33 to 2.37 Å. One In lies on a 4-fold site of Sn, with 4 O at 2.33 to 2.37 Å. Those two atoms are 3.45 Å apart. Its largest moments, in μB, are 0.15 on In and 0.15 on In.", "energy_eV": {"HSE06": 853.939}, "of_which_Kumagai_Oba_correction_eV": 0.124, "nearest_atoms": ["In 0.90 -0.91 1.16", "In -0.90 0.91 -1.16", "O 0.95 1.01 2.49", "O -0.95 -1.01 -2.49", "O -1.01 -0.94 2.49", "O 1.01 0.94 -2.49", "O 0.93 -2.89 2.45", "O -0.93 2.89 -2.45", "O 2.89 -0.94 2.45", "O -2.89 0.94 -2.45"], "next_state_found": {"method": "HSE06", "higher_by_eV": {"HSE06": 0.14}, "net_spin_μB": 1, "structure": "One In lies on a 4-fold site of Sn, with 4 O at 2.29 to 2.37 Å. One In lies on a 4-fold site of Sn, with 4 O at 2.29 to 2.37 Å. Those two atoms are 3.75 Å apart. No atom near it has a moment of 0.1 μB."}}, {"method": "HSE06", "charge": -2, "stable_for_fermi_levels_eV": [0.47, 0.61], "net_spin_μB": 0, "structure": "One In lies on a 4-fold site of Sn, with 4 O at 2.39 to 2.44 Å. One In lies on a 4-fold site of Sn, with 4 O at 2.39 to 2.44 Å. Those two atoms are 3.50 Å apart.", "energy_eV": {"HSE06": 854.408}, "of_which_Kumagai_Oba_correction_eV": 0.402, "nearest_atoms": ["In 0.96 -0.96 1.12", "In -0.96 0.96 -1.12", "O -0.97 -1.00 -2.49", "O 0.97 1.00 2.49", "O 1.03 0.95 -2.47", "O -1.03 -0.94 2.47", "O 0.95 -2.92 2.53", "O -0.95 2.92 -2.53", "O 2.95 -0.97 2.52", "O -2.95 0.97 -2.52"], "next_state_found": {"method": "HSE06", "higher_by_eV": {"HSE06": 0.05}, "net_spin_μB": 0, "structure": "One In lies on a 4-fold site of Sn, with 4 O at 2.31 to 2.41 Å. One In lies on a 4-fold site of Sn, with 4 O at 2.31 to 2.40 Å. Those two atoms are 3.71 Å apart."}}], "search": {"charges_tried": [-4, -3, -2, -1, 0, 1, 2], "r2SCAN_relaxations_in_the_small_cell": 367, "r2SCAN_relaxations_in_the_main_cell": 20, "HSE06_relaxations": 8}, "host_crystal": {"lattice": "relaxed in r²SCAN", "primitive_cell_Å": ["3.8076 0.0000 0.0000", "0.0000 3.8076 0.0000", "0.0000 0.0000 4.9395"], "atoms_Å": ["Sn 0.9519 0.9519 1.1471", "Sn 2.8557 2.8557 3.7924", "O 2.8557 0.9519 0.0000", "O 0.9519 2.8557 0.0000"], "static_permittivity_in_r2SCAN_xx_yy_zz": [20.8, 20.8, 11.6], "supercells": {"small": {"atoms": 72, "nearest_image_Å": 11.3}, "main": {"atoms": 120, "nearest_image_Å": 13, "matrix": [[-1, -2, 2], [2, 1, 2], [-2, 3, 0]], "k_point": [0.23, -0.23, -0.25]}, "large": {"atoms": 240, "nearest_image_Å": 17}}}, "notes_on_the_results": {"notes_with_values_in_HSE06_unless_they_name_another_method": ["In_Sn(+1) has a state whose carrier is too diffuse for this cell (34% of it is on the far half of the atoms), which isn't counted. As the cell gives it, it would be stable by up to 0.19 eV, so a level near that band may be missing.", "In_Sn(0) has a state whose carrier is too diffuse for this cell (34% of it is on the far half of the atoms), which isn't counted. As the cell gives it, it would be stable by up to 0.16 eV, so a level near that band may be missing."]}, "run_times": ["search of many r²SCAN relaxations, four at a time, in the small cell, 9 runs (72 atoms): 690 to 1,498 s each on 16 vCPUs (AMD EPYC).", "r²SCAN relaxation, in the main cell, 23 runs: 50 to 147 s each on 8 vCPUs (AMD EPYC, Intel Xeon).", "HSE06 band edges, in the primitive cell (4 atoms): 7 s on 32 vCPUs (AMD EPYC).", "r²SCAN band edges, in the primitive cell, 2 runs (4 atoms): 6 to 8 s each on 32 vCPUs (AMD EPYC).", "HSE06 relaxation, in the main cell, 9 runs: 6 to 11 s each on one H100.", "r²SCAN relaxation, in the large cell, 5 runs: 5 to 9 s each on one H100."]}